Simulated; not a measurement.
{"formula": "YFeAl3", "space_group": "Pnma", "property": "electric field gradients and quadrupole couplings", "method": {"name": "r²SCAN", "program": "dft", "known_error": "In our tests on 74 crystals, none a known magnet or with a U, 83 quadrupole couplings lay typically 10% from the measured ones, but small ones can be far off, and in four salts with nearly degenerate d orbitals Fe's Mössbauer splittings were mostly 1.6 to 3 times too large."}, "notes": ["The gradients are for atoms at rest. Vzz is the tensor's principal value of largest size. A coupling is the size of eQVzz/h, for the isotope's tabulated quadrupole moment Q (Stone, IAEA, INDC(NDS)-0833, 2021). A site's number counts its element's sites in the structure's order.", "The gradients are those of the magnetic state, whose order, uneven filling of the orbitals or slight distortion can give a site a gradient or an asymmetry that the structure's symmetry forbids. Where it makes a site's atoms differ, the largest is given. An NQR line leaves out the hyperfine field of that order, which would split it.", "The remaining notes are on the crystal's structure and ground state.", "r²SCAN puts the magnetic metals Cr, Fe and Co too low in energy beside many of their compounds, so one that has been made can seem unstable, most of all where that element is among its competing phases.", "r²SCAN can give a metal moments that are too large, or that the real one lacks, and can choose the wrong order."], "caution": "Some of these results are doubtful; see the notes after them.", "values": {"sites": {"Y": {"Vzz_1e21_V_per_m2": 6.16, "asymmetry": 0.74}, "Fe": {"Vzz_1e21_V_per_m2": 2.23, "asymmetry": 0.71}, "Al1": {"Vzz_1e21_V_per_m2": 2.13, "asymmetry": 0.93, "Vzz_axis": "at 53° to its shortest bond (to Fe)", "isotope": "27Al", "quadrupole_coupling_size_MHz": 7.54, "highest_NQR_line_MHz": 2.02}, "Al2": {"Vzz_1e21_V_per_m2": 2.81, "asymmetry": 0.08, "Vzz_axis": "at 89° to its shortest bond (to Fe)", "isotope": "27Al", "quadrupole_coupling_size_MHz": 9.95, "highest_NQR_line_MHz": 2.98}, "Al3": {"Vzz_1e21_V_per_m2": -4.7, "asymmetry": 0.33, "Vzz_axis": "towards a neighbouring Fe", "isotope": "27Al", "quadrupole_coupling_size_MHz": 16.7, "highest_NQR_line_MHz": 4.89}}}, "structure": {"cell": {"a": 8.284, "b": 3.973, "c": 10.881}, "sites": [["Y", "4c", 0.1885, 0.25, 0.0089], ["Fe", "4c", 0.1248, 0.25, 0.3588], ["Al", "4c", 0.0494, 0.25, 0.5821], ["Al", "4c", 0.3484, 0.25, 0.7227], ["Al", "4c", 0.3957, 0.25, 0.2769]], "relaxed_in": "r²SCAN", "starting_structure": "a calculated one from the Alexandria database"}, "ground_state": {"method": "r²SCAN", "program": "dft", "energy_above_hull_meV_per_atom": 88, "magnetic_order": "antiferromagnetic"}, "notes_on_the_results": {"notes": ["By Löwdin's projections, Al1's p orbital along the axis of Vzz holds 0.71 electrons, and the two across it 0.82 each on average; Al2's p orbital along the axis of Vzz holds 0.67 electrons, and the two across it 0.83 each on average; Al3's p orbital along the axis of Vzz holds 0.91 electrons, and the two across it 0.69 each on average. These counts move charge from anions to cations, so they compare only between sites with like neighbours, and to about 0.03 electron. In our tests such counts followed large changes of a gradient, but not always those of about 10%.", "At Y and Fe, a coarser mesh of k-points may change the gradient by up to a quarter, or by 0.04 × 10²¹ V/m² where it is small.", "Where the asymmetry is near 1, Vzz's sign and axis say little."]}, "run_times": {"this_property": ["r²SCAN single point with electric field gradients, 2 runs (20 atoms, spin-polarised): 76 s (264 k-points) and 2.2 min (560 k-points) on 16 vCPUs (AMD EPYC).", "r²SCAN single point (20 atoms, 264 k-points, spin-polarised): 93 s on 16 vCPUs (AMD EPYC).", "Together these used 81 vCPU-minutes."]}}